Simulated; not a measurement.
{"formula": "Rb3Ti2Br9", "space_group": "Cmc2_1", "property": "magnetic ground state among collinear orders", "method": {"name": "r²SCAN+U+rVV10 (U = 1.4 eV on Ti)", "program": "dft", "known_error": "On oxides and halides with a U in our tests, it told rightly whether a magnet has a net moment or is an antiferromagnet in 158 of 184, missed measured ordered moments by 0.3 μB on average, and gave an order to 10 of 11 that really have none. Its competing phases and elements may have used one too. Put on one zero, their energies agreed within 0.13 meV per atom in nine of ten, but about one magnetic run in fifty ended in another state."}, "notes": ["The moments are spins alone, and a site's is that within a sphere whose radius is about 0.4 of its atom's shortest bond.", "A label such as Ti2 counts that element's sites, in the structure's order.", "In our tests on five chlorides and bromides, the gap in r²SCAN with a U was up to 1.5 eV too narrow.", "A U can give moments to a compound with one d electron that really has none, as it does the metal SrVO₃, and VO₂, whose ions really pair.", "With a U, an order of the d orbitals can distort a crystal far more than it really does."], "caution": "Some of these results are doubtful; see the notes after them.", "values": {"magnetic_order": "ferromagnetic", "kind_of_order_is_decided_in_this_method": false, "net_moment_μB_per_formula_unit": 2.0, "magnetisation_T": 0.053, "site_moments_μB": {"Ti2": 0.86, "Ti1": 0.85}, "list_of_orders": [{"order": "spins opposed in none of the Ti1–Ti2 pairs at 3.45 Å, none at 7.17 Å and all at 7.30 Å", "energy_meV_per_magnetic_atom": -0.2}, {"order": "spins opposed in none of the Ti1–Ti2 pairs at 3.45 Å, all at 7.17 Å and half at 7.30 Å", "energy_meV_per_magnetic_atom": -0.2}, {"order": "spins opposed in none of the Ti1–Ti2 pairs at 3.45 Å, none at 7.17 Å and half at 7.30 Å", "energy_meV_per_magnetic_atom": -0.2}, {"order": "spins opposed in none of the Ti1–Ti2 pairs at 3.45 Å, all at 7.17 Å and none at 7.30 Å", "energy_meV_per_magnetic_atom": -0.1}, {"order": "parallel spins", "energy_meV_per_magnetic_atom": 0}, {"order": "spins opposed in all of the Ti1–Ti2 pairs at 3.45 Å, all at 7.17 Å and half at 7.30 Å", "energy_meV_per_magnetic_atom": 1.7}]}, "structure": {"cell": {"a": 7.363, "b": 12.902, "c": 18.626}, "sites": [["Rb", "4a", 0, 0.0068, 0], ["Rb", "4a", 0, 0.3241, 0.3219], ["Rb", "4a", 0, 0.338, 0.6792], ["Ti", "4a", 0, 0.3366, 0.094], ["Ti", "4a", 0, 0.3431, 0.9086], ["Br", "4a", 0, 0.1679, 0.1633], ["Br", "4a", 0, 0.1779, 0.836], ["Br", "4a", 0, 0.4992, 0.5047], ["Br", "8b", 0.2412, 0.2579, 0.9995], ["Br", "8b", 0.2465, 0.0869, 0.6641], ["Br", "8b", 0.2477, 0.4268, 0.8377]], "relaxed_in": "r²SCAN+U+rVV10 (U = 1.4 eV on Ti)", "starting_structure": "a calculated one from the Materials Cloud three-dimensional crystals database, as copied in the data set Massive Atomic Diversity"}, "ground_state": {"method": "r²SCAN+U+rVV10", "program": "dft", "energy_above_hull_meV_per_atom": 0}, "notes_on_the_results": {"notes": ["By their coarse meshes of k-points, the list's energies can be several meV off.", "The crystal's relaxation began in space group P6_3/mmc with 28 atoms in the primitive cell, and didn't keep that symmetry.", "The magnetic order is undecided, since the lowest states are too close to rank with confidence. One of them has opposed spins and no net moment, and the values are for another.", "No state is clearly lower than this one, of those found from 15 collinear starts. The list's distances and energies, per Ti, are from rougher runs with fewer k-points, on the structure relaxed from parallel spins. With the two compared states relaxed and with the full k-points, the lowest of them lies 0.1 meV per Ti below this state, which is too little to count. The gap depends on the order: in r²SCAN+U+rVV10 and on the same k-points, another state, with opposed spins and no net moment, has a gap that is 0.07 eV wider. In the rougher runs, an opposed order at −0.2 meV per Ti has a gap in r²SCAN+U+rVV10 that is 0.15 eV wider than parallel spins'. The list leaves out further states, from −0.1 up.", "The electrons with a U may settle in several states, and this is the lowest that a search found in this cell. The orbitals with a U have less symmetry than the starting structure, and the atoms were free to follow. A run that starts from free atoms' orbitals, with high parallel spins, ends instead in a metal. That lies 38 meV per atom above the lowest state that a search of the orbitals finds, with both on a starting guess that a learned potential had relaxed and DFT hadn't."]}}